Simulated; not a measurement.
{"formula": "Zn2Si2SbAs3", "space_group": "C2", "property": "surface energy and band edges", "of": {"face": "(0 0 1)", "termination": "half a plane of Sb, with Zn at 0.68 Å beneath it as cut"}, "method": {"name": "r²SCAN on a slab, with HSE06 for the band edges that are marked so", "program": "dft", "known_error": "In our tests on ten faces, ionisation energies were on average 0.4 eV off in HSE06 and 0.8 in r²SCAN, and up to 1.1 and 1.7 too low (MgO), and seven faces' affinities 0.3 and 0.4 eV off on average, and up to 0.9 and 1.2; the surface energy is untested."}, "notes": ["The cut leaves half of one plane on each side, and a face that ends in a whole plane can have very different values.", "The cut breaks 5.6 Zn–As (2.48 Å), 2.8 Si–Sb (2.55 Å) and 2.8 Zn–Sb (2.60 Å) bonds per nm², for the two new faces together.", "The slab is bare and stoichiometric. A learned potential (PET-OMat) chose its cut and starting positions, from which r²SCAN relaxed it, with its middle held. A reconstruction may have been missed.", "The values leave out spin–orbit coupling."], "caution": "Some of these results are doubtful; see the notes after them.", "structure": {"cell": {"a": 12.498, "b": 5.71, "c": 5.738, "beta": 116.67}, "sites": [["Zn", "4c", 0.1306, 0, 0.8673], ["Si", "4c", 0.1291, 0.5255, 0.3906], ["Sb", "2a", 0, 0.2702, 0], ["As", "2b", 0, 0.755, 0.5], ["As", "4c", 0.2499, 0.2658, 0.7359]], "relaxed_in": "r²SCAN", "starting_structure": "a calculated one, made by putting other elements into a structure from the Materials Project or the Crystallography Open Database and relaxing it with the learned potential PET-OMat", "slab": {"atoms": 64, "thickness_A": 20.5, "surface_cell": {"a": 5.71, "b": 12.5, "gamma": 90.0}}}, "values": {"surface_energy_J_per_m2": 0.67, "ionisation_energy_eV": 4.67, "electron_affinity_eV": 3.64, "ionisation_energy_hse06_eV": 4.83, "electron_affinity_hse06_eV": 3.45, "gap_at_face_eV": 1.03, "tensile_surface_stress_averaged_over_directions_N_per_m": 1.8, "outer_atoms_move_out_from_slab_middle_A": {"Sb": -0.11}}, "ground_state": {"method": "r²SCAN", "program": "dft", "energy_above_hull_meV_per_atom": 32, "magnetic_order": "none"}, "notes_on_the_results": {"notes": ["Relaxing forms new Zn–Si bonds of 2.43 Å.", "It moves Zn atoms by up to 2.3 Å, so the values are of a face that has rearranged, and may no longer end as it was cut.", "The remaining notes are on the crystal's structure and ground state.", "Without spin–orbit coupling, a narrow gap in r²SCAN of a compound of Sb, Te, Hg or Tl can be too wide as well as too narrow."]}, "run_times": {"this_property": ["The learned potential PET-OMat, first guess at the structure, which DFT may not use (8 atoms): 9 s on 4 vCPUs (AMD EPYC).", "The learned potential PET-OMat, screening and relaxations of candidate slabs, 3 runs (at most 128 atoms): from 49 s (1 face) to 2.7 min (15 faces) on 16 vCPUs (AMD EPYC), summing to 4.5 min.", "r²SCAN single point, 17 runs: from 15 s (40 atoms, 9 k-points, cell with vacuum) to 2.1 min (32 atoms, 100 k-points, cell with vacuum) on 16 vCPUs (AMD EPYC), summing to 14 min.", "r²SCAN single point, 6 runs: from 10 s (8 atoms, 54 k-points) to 44 s (48 atoms, 3 k-points, cell with vacuum) on 4 vCPUs (AMD EPYC), summing to 2.4 min.", "r²SCAN relaxation in a fixed cell, 2 runs (cell with vacuum): 3.6 min (24 atoms, 9 k-points, 5 steps) and 6.0 min (48 atoms, 6 k-points, 6 steps) on 4 vCPUs.", "r²SCAN single point, 4 runs: from 21 s (8 atoms, 225 k-points) to 95 s (48 atoms, 8 k-points, cell with vacuum) on 4 vCPUs, summing to 3.7 min.", "r²SCAN relaxation in a fixed cell, 6 runs (cell with vacuum): from 24 s (24 atoms, 9 k-points, 6 steps) to 85 s (64 atoms, 8 k-points, 8 steps) on 16 vCPUs (AMD EPYC), summing to 5.3 min.", "r²SCAN single point with band energies, 4 runs (cell with vacuum): from 79 s (40 atoms, 25 k-points, bands at 20 k-points) to 2.9 min (64 atoms, 15 k-points, bands at 22 k-points) on 16 vCPUs (AMD EPYC), summing to 7.3 min.", "r²SCAN single point with band energies, 2 runs (8 atoms, bands at 1 k-point): 8 s (48 k-points) and 12 s (75 k-points) on 4 vCPUs (AMD EPYC).", "HSE06 single point with band energies (8 atoms, 75 k-points, bands at 2 k-points): 70 s on 16 vCPUs (AMD EPYC).", "HSE06 single point, 4 runs (cell with vacuum): from 62 s (24 atoms, 9 k-points) to 2.7 min (48 atoms, 6 k-points) on 16 vCPUs (AMD EPYC), summing to 6.3 min.", "Together these used 11 vCPU-hours.", "These runs were for 5 cuts of its faces together."]}}